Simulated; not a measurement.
{"formula": "LiIO3", "space_group": "Pna2_1", "property": "orbital make-up of the electronic states", "method": {"name": "r²SCAN, with Löwdin's projections of the states", "program": "our DFT code", "known_error": "In our tests on 61 crystals, our DFT code and VASP agreed within 0.05 eV on a centre and 1 point on a share nine times in ten, but another choice of orbitals often changes a share by 10 to 60% of itself, and typically moves a centre by 0.1 eV, or by 0.3 for an early metal's d and 0.7 for a metal's p."}, "notes": ["Our DFT code projects the states on free atoms' orbitals, made orthogonal by Löwdin's method, and our own script averages over energy, so counts and shares are approximate.", "A shell's centre is the mean energy of the middle 80% of its filled states, over all its element's atoms, and its marks are the means around their 10% and 90% points. Its count includes its share of the bonds, so a formally empty shell has one too.", "What a shell has below the lowest energy that is counted, as in the 2s bands of N, O and F, is left out, so its count can be short.", "Energies are from the valence-band top, and states are counted down to −12 eV. A shell may have gaps between its marks, so its centre is a mean and needn't be a level. Weight in a distant band can pull a mark far out, and the centre too.", "The shares of the highest filled and the lowest empty state are means over any states that are degenerate with them. Those within 0.3 eV can differ, since a flatter band nearby can outweigh that state.", "The rest of the states lies in shells that aren't named, such as most elements' outer s, or in no orbital, as between the atoms. Most metals' empty p shells aren't projected on, so their neighbours' counts and shares take in part of that weight.", "These states are calculated without spin–orbit coupling, which would split I 5p.", "The remaining notes are on the crystal's structure and ground state.", "The gap in r²SCAN is typically 20 to 30% too narrow, by our tests."], "values": {"filled_shells": {"I 5p": {"electrons_per_atom": 2.3, "centre_eV": -4.64, "lower_mark_eV": -6.4, "upper_mark_eV": -2.2}, "O 2p": {"electrons_per_atom": 5.0, "centre_eV": -1.9, "lower_mark_eV": -5.0, "upper_mark_eV": -0.3}}, "shares_within_0.3_eV_of_the_valence_band_top_percent": {"O 2p": 91, "I 5p": 3, "the rest": 6}, "shares_within_0.3_eV_of_the_conduction_band_bottom_percent": {"I 5p": 52, "O 2p": 29, "the rest": 19}, "shares_of_the_highest_filled_state_percent": {"O 2p": 92, "I 5p": 2, "the rest": 6}, "shares_of_the_lowest_empty_state_percent": {"I 5p": 50, "O 2p": 28, "the rest": 23}}, "structure": {"cell": {"a": 9.383, "b": 5.813, "c": 5.224}, "sites": [["Li", "4a", 0.0182, 0.0813, 0], ["I", "4a", 0.1808, 0.5727, 0.0411], ["O", "4a", 0.0763, 0.3515, 0.1978], ["O", "4a", 0.1225, 0.8249, 0.2139], ["O", "4a", 0.1522, 0.0274, 0.7043]], "relaxed_in": "r²SCAN", "starting_structure": "a calculated one from the Materials Project"}, "ground_state": {"method": "r²SCAN", "program": "our DFT code", "energy_above_hull_meV_per_atom": 0, "magnetic_order": "none"}, "run_times": {"this_property": ["Our DFT code, r²SCAN single point with density of states (20 atoms, 75 k-points, 660-point k-mesh for the density of states): 61 s on 16 vCPUs (AMD EPYC)."]}}